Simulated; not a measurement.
{"formula": "RbI", "space_group": "Fm-3m", "property": "the formation energy and the cohesive energy", "method": {"name": "the RPA on formation and cohesion, starting from the crystal as relaxed in r²SCAN+rVV10", "program": "VASP 6.6.1", "as_run": ["VASP calculated the energy by the RPA, with exact exchange, on r²SCAN's orbitals, for the structure that r²SCAN+rVV10 relaxed, and moved no atom."], "by_quantity": ["formation energy: RPA"], "in_general": "Exact exchange plus correlation in the random-phase approximation (RPA), on r²SCAN's orbitals, for the relaxed crystal, its elements and most free atoms, without vibrations. It takes metals and magnets. In our tests it missed 41 measured formation enthalpies by 0.05 eV per atom on average, and r²SCAN by 0.07. Twelve light insulators' cohesive energies were 0.1 to 0.4 eV per atom below the measurements in Goldzak et al. (2022). VASP gives the exchange and correlation energies. In a second check, our DFT code repeats them for the crystal and most elements, but no free atom. Our own scripts combine and extrapolate runs with several cutoffs, k-meshes, boxes and frozen cores.", "caveats": ["The error is judged from the changes with the k-mesh and from tests against a second program. It leaves out the RPA's own error.", "The RPA's orbitals, r²SCAN's and not PBEsol's, were chosen here partly because they matched measured energies and volumes slightly better, in tests that may have included this crystal."]}, "notes": ["VASP calculated the energy by the RPA, with exact exchange, on r²SCAN's orbitals, for the structure that r²SCAN+rVV10 relaxed, and moved no atom.", "The error is judged from the changes with the k-mesh and from tests against a second program. It leaves out the RPA's own error. Between two forms of one formula the elements cancel, which usually leaves an error of 0.01 to 0.025 eV per atom. The calculations went as far as 64 k-points for RbI."], "values": {"formation_energy_by_the_RPA_in_eV_per_atom": -1.76, "cohesive_energy_by_the_RPA_in_eV_per_atom": null}, "structure": {"cell": {"a": 7.303}, "sites": [["Rb", "4a", 0, 0, 0], ["I", "4b", 0.5, 0.5, 0.5]], "relaxed_in": "r²SCAN+rVV10", "starting_structure": "a measured one from the Crystallography Open Database"}, "notes_on_the_results": {"notes": ["Formation energy by the RPA: −1.76 ± 0.03 eV per atom, from bcc Rb (space group Im-3m) and solid I₂ (space group Cmce), whose energies were found beforehand. Solid Rb and I are as r²SCAN+rVV10 relaxed them.", "r²SCAN+rVV10 itself gives a formation energy of −1.711 eV per atom.", "There is no cohesive energy by the RPA, since this set-up has no energy for a free atom of Rb. r²SCAN+rVV10 itself gives a cohesive energy of 2.85 eV per atom."], "on_the_method": {"uncertainty_of_the_calculation": {"formation energy": "0.03 eV per atom"}}}, "run_times": {"this_calculation": ["Choice of k-meshes: 1 s on 4 vCPUs (AMD EPYC).", "VASP, r²SCAN ground state, 3 runs (2 atoms): from 16 s (4×4×4 k-mesh) to 23 s (864 k-points) on 16 vCPUs, summing to 57 s.", "VASP, RPA@r²SCAN total energy with its ground state (2 atoms, 3×3×3 k-mesh, 400 eV cutoff, all bands, 267 eV response cutoff): 3.5 min on 16 vCPUs (AMD EPYC).", "VASP, EXX@r²SCAN energy with its ground state, 2 runs (2 atoms, 3×3×3 k-mesh): 13 to 30 s each on 16 vCPUs (AMD EPYC).", "VASP, RPA@r²SCAN total energy at reduced cutoffs with its ground state, 2 runs (2 atoms, 320 eV cutoff, bands to 220 eV, 150 eV response cutoff): 44 s (3×3×3 k-mesh) and 1.9 min (4×4×4 k-mesh) on 16 vCPUs (Intel Xeon).", "Together these used 2.1 vCPU-hours."]}}